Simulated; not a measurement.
{"subject": "Diffusion of one O adatom on bare CoSi₂(111), ending in a Si–Co–Si trilayer", "series": ["Adatoms on bare CoSi₂(111), ending in a Si–Co–Si trilayer, in which the adatom changes", "O adatoms on bare faces of compounds and semiconductors, in which the substrate changes"], "substrate": "The cell has Co₂₇Si₅₄ and one adatom, in 11.26 × 11.26 Å at 120°, and is 23.1 Å high. The slab was cut from the bulk crystal, with 3 Si–Co–Si trilayers. The lowest is held at the bulk's places. Its lattice constants are r²SCAN+rVV10's. The clean slab was relaxed in each semilocal method, also from one random shake, which found nothing lower by over 0.02 eV.", "method": {"r²SCAN+rVV10": "Plane-wave PAW in the DFT code, with a cutoff of 570 eV (the middle of a smooth one), 3 × 3 k-points centred on Γ, Gaussian smearing of 0.15 eV extrapolated to zero, and a dipole correction. Sites and saddles were run without spin, unless a test of each found a lower magnetic state. Each site and saddle is converged to 0.03 eV/Å on DFT's own forces, and each saddle's DFT curvature along its path is negative or nearly zero, unless a doubt says otherwise. Forces had an SCF tolerance of 1e-6 eV an atom, which is looser than the default. Each energy had the default, and the program's search for lower electronic states.", "rev-vdW-DF2": "Converged in the same way in the same cell, with a cutoff of 510 eV. Its points began at r²SCAN+rVV10's, and it had no search of its own for other sites or paths.", "RPBE": "Converged in the same way in the same cell, with a cutoff of 510 eV. Its points began at r²SCAN+rVV10's, and it had no search of its own for other sites or paths.", "search": "The learned potential PET-MAD-S v1.6.0 and then PET-OMAD-S v1.0.0, corrected to this case's 29 r²SCAN+rVV10 points, proposed the structures. From 7 unlike places it found 2 sites and traced 4 paths between sites. Exchange with the surface's atoms isn't covered. Every energy here is DFT's, but which sites a saddle joins, and the stability of each point in other directions, rest on that corrected potential.", "left_out": "The energies have no zero-point or thermal part, and no spin–orbit coupling. The cell is neutral, and the surface has no defects but those named."}, "known_errors": ["Against 87 measured barriers on flat faces, mostly of metals, r²SCAN+rVV10's median error is 26% (0.08 eV), more often too high than too low, which misses our mark of 20%. Between cases that share an adatom or a substrate and differ by over 0.1 eV, it has the right order in 169 of 186 pairs, with a mean error of 47% of the mean difference. The measurements have errors too, and those of different laboratories sometimes differ severalfold. Only 9 of them aren't on metals (Ge(001), Si(001), TiO2(110), graphene), and there the median error is 31% (0.09 eV), or 26% in PBEsol.", "Against 26 measured adsorption energies of metal atoms, nearly all on metals, r²SCAN+rVV10's median error is 26% (0.53 eV; always guessing the measured median gives 15%), and it binds too strongly in 21. That misses our mark of 10%.", "A harder search from other starts, begun on another potential, was made for 19 random cases of this sort (4 slower ones, on the less symmetric faces above all, had not ended, and may do worse). It changed 1 of 18 barriers by over 0.03 eV (+0.12 eV), and 3 more had a value in only one of the searches. Rearranged structures are only met by chance, and it met one over 0.1 eV below the usual search's lowest in 4 of those cases. In one its lowest site was 0.1 eV (3%) lower.", "Thicker or wider slabs of this sort weren't tried with an adatom."], "meanings": "An adsorption energy is from the clean slab and the free atom, and is negative where the atom binds. A barrier for hopping is the highest saddle on the lowest route that was found from the adatom's lowest site to a copy of it, less that site's energy. A structure counts as rearranged, and not as a site, if an atom of the slab has left its place, or if the adatom lies over 2 Å below where it would touch the slab from above (by covalent radii).", "energies_eV": {"barrier for hopping, in the easiest direction": {"r²SCAN+rVV10": 0.542, "rev-vdW-DF2": 0.538, "RPBE": 0.487}, "adsorption energy": {"r²SCAN+rVV10": -5.534, "rev-vdW-DF2": -5.623, "RPBE": -5.054}}, "agreement_between_methods": ["The barrier for hopping spans 0.055 eV among these 3 methods, or 11% of their mean size.", "The adsorption energy spans 0.569 eV among these 3 methods, or 11% of their mean size.", "They agree on the sign of each energy that more than one of them gives."], "rates_per_second": {"about": "At 25, 100, 250 and 400 °C, for crossing one copy of that saddle from the site that its barrier counts from, by transition-state theory with no tunnelling or recrossing. Every method takes r²SCAN+rVV10's prefactors, which treat the adatom alone, on a held slab, as a quantum harmonic oscillator. The prefactors haven't been checked against measurements, and an error of 0.1 eV in a barrier changes a rate 49-fold at 25 °C and 5.6-fold at 400 °C.", "hopping, in the easiest direction": {"prefactor": "1.2e13, 1.1e13, 1.1e13, 1.1e13 (from vibrations of 5.6, 11.2 and 22.3 THz at the site, and 5.3 and 24.0 THz across the saddle)", "r²SCAN+rVV10": "8.1e3, 5.5e5, 6.8e7, 9.8e8", "rev-vdW-DF2": "9.5e3, 6.2e5, 7.4e7, 1.0e9", "RPBE": "6.9e4, 3.0e6, 2.3e8, 2.5e9", "fastest_over_slowest": "8.5, 5.5, 3.4, 2.6"}}, "routes_in_r²SCAN+rVV10": {"barrier for hopping, in the easiest direction": "Routes of this height span the whole plane. On the corrected potential one of them has 3 moves, of 1.9, 1.1 and 0.9 Å, and advances by (1.9, 3.2) Å."}, "sites_and_saddles_in_r²SCAN+rVV10": {"lowest site": {"nearest_neighbours_A": "1 Si at 1.61, 1 Co at 1.92", "height_over_the_clean_slab's_outermost_atom_A": 1.09, "most_displaced_atom_of_the_slab": "Co, by 0.20 Å", "adatom's_Bader_charge_e": -1.38, "adatom's_Hirshfeld_moment_muB": 0.0, "change_in_the_work_function_eV": 0.14, "atoms_around_the_adatom_A": "O 0.00 0.00 0.00; Si -1.06 -0.61 -1.04; Co 0.95 0.55 -1.57; Si 2.91 -0.58 -1.09; Si 0.95 2.81 -1.09; Si 0.92 -1.62 -2.57; Si -0.94 1.61 -2.57; Co -0.97 -2.70 -1.85; Co -2.82 0.52 -1.85; Si 0.91 -3.81 -1.14; Si -2.85 2.70 -1.14; Si 2.78 1.61 -2.56; Si 0.94 0.55 -3.98"}, "saddle of the hop": {"energy_over_the_lowest_site_eV": 0.542, "nearest_neighbours_A": "1 Si at 1.59", "height_over_the_clean_slab's_outermost_atom_A": 1.0, "most_displaced_atom_of_the_slab": "Si, by 0.33 Å", "adatom's_Bader_charge_e": -1.36, "adatom's_Hirshfeld_moment_muB": 0.0, "change_in_the_work_function_eV": 0.07, "adatom's_rough_share_of_the_motion_along_the_path": 0.84, "atoms_around_the_adatom_A": "O 0.00 0.00 0.00; Si -1.01 0.58 -1.07; Co -0.67 -1.66 -1.56; Co 1.10 1.41 -1.56; Si 1.19 -0.69 -2.55; Si 3.09 0.41 -1.00; Si 1.19 -2.88 -1.00; Co -2.73 1.58 -1.78; Si -2.64 -0.67 -2.48; Si -0.74 2.62 -2.48; Co 3.00 -1.73 -1.65; Si 1.14 3.70 -1.01; Si -2.64 -2.84 -1.01"}, "other site 1": {"energy_over_the_lowest_site_eV": 0.457, "nearest_neighbours_A": "2 Si at 1.79, 1 Co at 2.00", "height_over_the_clean_slab's_outermost_atom_A": 1.01, "most_displaced_atom_of_the_slab": "Si, by 0.45 Å", "adatom's_Bader_charge_e": -1.53, "adatom's_Hirshfeld_moment_muB": 0.0, "change_in_the_work_function_eV": -0.06, "atoms_around_the_adatom_A": "O 0.00 0.00 0.00; Si -0.45 1.56 -0.76; Si 1.16 -1.17 -0.71; Co -0.77 -0.50 -1.78; Si 1.20 0.66 -2.57; Si -2.66 -1.57 -1.11; Co 1.18 2.81 -1.69; Co 3.04 -0.43 -1.67; Si -2.56 0.67 -2.51; Si -0.68 -2.61 -2.53; Si 3.10 1.76 -1.01; Co -2.42 2.77 -1.54; Co 1.21 -3.50 -1.54; Si -0.69 -0.43 -4.04"}}, "clean_surface": {"work_function_eV": {"r²SCAN+rVV10": 5.36, "rev-vdW-DF2": 5.28, "RPBE": 5.04}}, "free_atom": {"moment_muB": {"r²SCAN+rVV10": 2.0, "rev-vdW-DF2": 2.0, "RPBE": 2.0}}, "run_times": ["r²SCAN+rVV10 relaxation of a clean slab (81 atoms): 831 s on 16 vCPUs (AMD EPYC).", "search for sites and paths on the learned potential PET-MAD-S v1.6.0 (82 atoms): 278 s on 8 vCPUs (Intel Xeon).", "r²SCAN+rVV10 single points that steer the search in the DFT code, 3 runs (82 atoms): 11 to 20 s each on one H100.", "search for sites and paths on the learned potential PET-OMAD-S v1.0.0, corrected to the DFT points so far, 3 runs (82 atoms): 142 to 266 s each on 8 vCPUs (AMD EPYC, Intel Xeon).", "r²SCAN+rVV10 points that settle a minimum, and its search for lower states, in the DFT code, 2 runs (82 atoms): 57 to 58 s each on one H100.", "r²SCAN+rVV10 points that settle a saddle, and its search for lower states, in the DFT code, 3 runs (82 atoms): 47 to 98 s each on one H100.", "r²SCAN+rVV10 single point of a clean slab, with the search for lower states, in the DFT code (81 atoms): 855 s on 16 vCPUs (Intel Xeon).", "r²SCAN+rVV10 states of a free atom in the DFT code (1 atoms): 51 s on 8 vCPUs (AMD EPYC).", "r²SCAN+rVV10 single points for the adatom's vibrations in the DFT code, 2 runs (82 atoms): 21 to 26 s each on one H100.", "rev-vdW-DF2 relaxation of a clean slab, 2 runs (81 atoms): 42 to 301 s each on 16 vCPUs (AMD EPYC).", "rev-vdW-DF2 single point of a clean slab, with the search for lower states, in the DFT code (81 atoms): 19 s on one H100.", "rev-vdW-DF2 states of a free atom in the DFT code (1 atoms): 38 s on 8 vCPUs (AMD EPYC).", "rev-vdW-DF2 points that settle a minimum, and its search for lower states, in the DFT code (82 atoms): 32 s on one H100.", "rev-vdW-DF2 points that settle a saddle, and its search for lower states, in the DFT code, 2 runs (82 atoms): 36 to 37 s each on one H100.", "RPBE relaxation of a clean slab, 2 runs (81 atoms): 31 to 265 s each on 16 vCPUs (AMD EPYC, Intel Xeon).", "RPBE single point of a clean slab, with the search for lower states, in the DFT code (81 atoms): 18 s on one H100.", "RPBE states of a free atom in the DFT code (1 atoms): 16 s on 8 vCPUs (AMD EPYC).", "RPBE points that settle a minimum, and its search for lower states, in the DFT code (82 atoms): 35 s on one H100.", "RPBE points that settle a saddle, and its search for lower states, in the DFT code, 2 runs (82 atoms): 45 to 68 s each on one H100."]}